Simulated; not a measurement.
{"subject": "A step of wet etching: the Ge–O bond of Ge(SiH₃)₃–OH, attacked in water by H₃PO₄, with 3 further water molecules", "context": "The cluster is a free molecule that stands for one site of SiGe, with no lattice to hold it. The etchant is met in hot phosphoric acid. Clusters and etchants are crossed systematically, so this needn't be a workable etch, and one step's rate isn't a film's etch rate.", "cluster_smiles": "[SiH3][Ge:1]([SiH3])([SiH3])[OH:2]", "etchant_smiles": "[OH:3]P(O)(O)=O", "numbered_atoms": "1 is the centre, 2 leaves it, and 3 or an atom like it attacks. Protons on N, O, S and halogens are free to move, so the names are of the starting forms.", "total_charge": 0, "method": {"search": "A learned potential (OrbMol-v2), with a correction for the solvent that we fitted to DFT, searched at random for the complexes, intermediates and saddles, with protons passing directly or by way of the other molecules. It kept only paths on which the named etchant breaks the named bond, though a water may bind the centre too, and which leave the cluster's other bonds whole. So an attack by another of the molecules, on another bond or on a capping group may be faster. Most of that search ran on a quicker network that we taught to copy the potential, which then refined the lowest. All structures are closed shells, so no path by way of radicals, or of the solid's own electrons and holes, was searched.", "structures_and_vibrations": "B3LYP-D4 in PySCF, in a C-PCM continuum of water with SMD's radii (but at least 2 Å for metals), then converged the lowest candidates, followed each saddle downhill to both its ends by relaxations in short steps, and gave the vibrations, by differences of its forces. Its basis is def2-SVP on H to F, and def2-TZVP on heavier atoms without the main groups' f functions, with diffuse functions on N, chalcogens and halogens. Every structure, vibration and energy here is from DFT or beyond. ", "energies": "Final energies are single points by PySCF, in the def2-TZVPD basis with density fitting, in SMD's continuum of water at 25 °C, with SMD18's radii for Br and I and at least 2 Å for each metal. Elements past Kr have def2's scalar-relativistic core potentials, and there is no other relativity, no spin–orbit coupling and no counterpoise correction. The second continuum is C-PCM, with 1.2 times the van der Waals radii (1.32 Å for H, and at least 2.4 Å for metals) and no surface tensions. The values in a vacuum are on the same structures. There most ions with two or more negative charges don't bind their last electrons, which only the basis holds in. CCSD(T) is a composite estimate of its basis limit in a vacuum, with ωB97M-V's solvation energy added: Hartree–Fock in quadruple zeta, MP2's correlation extrapolated from triple and quadruple zeta (both by PySCF), and Psi4's DLPNO-CCSD(T) less its local MP2 in triple zeta, with its normal cut-offs, but for a tight one on pairs and looser ones on triples. The bases are jun-cc-pV(n+d)Z for H, B to F and Al to Cl, cc-pwCVnZ for the d block, and aug-cc-pwCVnZ less its highest diffuse shell for the heavier p block, with core potentials from Cu on. The d block's outer cores and the heavier p block's d shells are correlated, and other cores are frozen. On 14 small reactions of ours, the local approximation was 0.014 eV (0.6% of their mean size) from canonical CCSD(T) on average, and at most 0.04 eV (3%), and bound every complex a little too weakly.", "charges_and_bond_orders": "Charges, Wiberg's bond orders (both in intrinsic atomic orbitals) and frontier levels are ωB97M-V's in SMD. Atoms are numbered by their lines in that point's own structure, and angles are in degrees.", "free_energies": "A free energy adds to each method's energy the zero-point and thermal terms of a rigid rotor and harmonic oscillator, with Grimme's free-rotor entropy for soft modes, at 1 mol/L. Each state is the lowest arrangement that was found for it, with no symmetry number or entropy of conformers, so values are for one bond. Changes of conformer and of hydrogen bonds, the moves of protons away from an intermediate's centre or within the reactants' and products' complexes, and a metal's uptake of water are all taken to be fast.", "barriers_and_rates": "The barrier is the largest rise in free energy along the path, from the separate reactants, their complex, or any intermediate that is reached before that rise's top. B3LYP-D4, with estimated thermal terms, judges which minima off the path are so reached. But where such a minimum seemed deep enough to raise the barrier, and its way in lay within about 30 kJ/mol of that top, ωB97M-V at 25 °C settles it for all methods. Every method's barrier is along the path that is lowest by ωB97M-V, which needn't be its own lowest. Rates are Eyring's, with no tunnelling or recrossing. The continuum is that of pure water at 25 °C at every temperature, which is a rough stand-in for a hot or concentrated bath, and its own entropy is counted in the energy. Bringing molecules together costs a gas's entropy here, so a barrier from the separate reactants probably grows too fast with temperature, by roughly 15 kJ/mol in 100 K, and these rates give no reliable activation energy."}, "known_errors": "These calculations missed their check against measurements, in every method. On 31 measured rates of molecules in water, ωB97M-V's barriers are 13 kJ/mol (17%) off on average, which is over a hundredfold in rate. It orders 49 of 53 clearly different pairs of molecules' rates rightly, but its differences are about as far off as the measured ones are large. Against 19 etch rates of Si, Ge and their compounds, each taken as one site's barrier, it's 27 kJ/mol (30%) off, and orders only 16 of 21 clear pairs rightly, so it doesn't predict selectivities. Its 22 activation energies are 30 kJ/mol (51%) too low on average. No molecule tested an oxidation, fluoride's attack on Si, or any bond of Si or Ge but Si–O, and nothing tested HfO₂, ZrO₂, a low-k film or any III–V compound but AlN. In our own tests, three new searches in place of the one, with an earlier and less thorough way of following them up, moved 102 barriers by 4 kJ/mol (6%) on average, 13 of them by over 10, and by at most 26. Converging and vibrating the structures again in a triple-zeta basis on every atom moved 21 smaller cases' barriers by 1.2 kJ/mol (1.4%) on average, and by at most 4. The forces leave out the grid's response. Adding it, on a finer grid, moved 34 structures' free energies by 0.3 kJ/mol on average (0.4% of a typical barrier), and by at most 3.", "separate_reactants": {"about": "The zero of every level is the cluster alone at 1 mol/L, and the etchant together with its waters at 1 mol/L, each in the continuum.", "cluster": {"centre": "Ge2", "centre's_charge": 0.33, "centre's_neighbours": [{"atoms": "Ge2–O1", "group": "OH, which leaves", "length_ang": 1.852, "bond_order": 0.73, "charge": -0.89, "hydrogen_bonds_accepted": 0}, {"atoms": "Ge2–Si3", "group": "SiH₃", "length_ang": 2.396, "bond_order": 0.97, "charge": 0.44, "angle_from_the_leaving_atom": 102}, {"atoms": "Ge2–Si4", "group": "SiH₃", "length_ang": 2.404, "bond_order": 0.96, "charge": 0.42, "angle_from_the_leaving_atom": 107}, {"atoms": "Ge2–Si5", "group": "SiH₃", "length_ang": 2.404, "bond_order": 0.96, "charge": 0.42, "angle_from_the_leaving_atom": 107}], "highest_filled_eV": -9.252, "lowest_empty_eV": 0.746}, "etchant_with_its_waters": {"molecules": "H₃PO₄ + 3 H₂O", "highest_filled_eV": -11.023, "imaginary_modes_counted_as_real_per_cm": ["14i"]}}, "mechanism": "direct: no adduct of the new group was found to lie on the path", "lowest_path_found": [{"point": "the reactants' complex", "molecules": "GeSi₃H₁₀O + H₃PO₄ + 3 H₂O", "free_energy_at_25_C_kJ_per_mol": {"ωB97M-V": 15.0, "PBE0-D3(BJ)": 7.6, "r²SCAN-D4": 8.9, "LC-ωPBE-D3(BJ)": 13.1, "ωB97M-V in C-PCM": 14.9}, "energy_without_thermal_terms_by_ωB97M-V_kJ_per_mol": -47.5, "centre": "Ge2", "centre's_charge": 0.29, "centre's_neighbours": [{"atoms": "Ge2–O5", "group": "OH, which leaves", "length_ang": 1.868, "bond_order": 0.68, "charge": -0.78, "hydrogen_bonds_accepted": 2}, {"atoms": "Ge2–Si1", "group": "SiH₃", "length_ang": 2.401, "bond_order": 0.96, "charge": 0.45, "angle_from_the_leaving_atom": 106}, {"atoms": "Ge2–Si3", "group": "SiH₃", "length_ang": 2.399, "bond_order": 0.97, "charge": 0.45, "angle_from_the_leaving_atom": 101}, {"atoms": "Ge2–Si4", "group": "SiH₃", "length_ang": 2.401, "bond_order": 0.97, "charge": 0.44, "angle_from_the_leaving_atom": 104}]}, {"point": "saddle 1", "what": "Between the two ends of its descents, Ge2–O10 forms, Ge2–O5 breaks, H27 moves from O11 to O5 and H29 moves from O12 to O11.", "unstable_mode_per_cm": "523i", "that_mode_mostly_changes": ["O11–H29", "O12–H29"], "free_energy_at_25_C_kJ_per_mol": {"ωB97M-V": 50.3, "PBE0-D3(BJ)": 49.4, "r²SCAN-D4": 46.8, "LC-ωPBE-D3(BJ)": 45.9, "ωB97M-V in C-PCM": 58.5}, "energy_without_thermal_terms_by_ωB97M-V_kJ_per_mol": -11.1, "centre": "Ge2", "centre's_charge": 0.3, "centre's_neighbours": [{"atoms": "Ge2–O5", "group": "OH, which leaves", "length_ang": 1.916, "bond_order": 0.61, "charge": -0.84, "hydrogen_bonds_accepted": 1}, {"atoms": "Ge2–Si1", "group": "SiH₃", "length_ang": 2.396, "bond_order": 0.97, "charge": 0.45, "angle_from_the_leaving_atom": 97}, {"atoms": "Ge2–Si3", "group": "SiH₃", "length_ang": 2.399, "bond_order": 0.97, "charge": 0.45, "angle_from_the_leaving_atom": 105}, {"atoms": "Ge2–Si4", "group": "SiH₃", "length_ang": 2.393, "bond_order": 0.96, "charge": 0.45, "angle_from_the_leaving_atom": 103}, {"atoms": "Ge2–O10", "group": "O(P)", "length_ang": 2.683, "bond_order": 0.1, "charge": -1.06, "hydrogen_bonds_accepted": 0, "angle_from_the_leaving_atom": 176}], "other_changing_bonds": [{"atoms": "O5–H27", "length_ang": 1.537, "bond_order": 0.19}, {"atoms": "O11–H27", "length_ang": 1.028, "bond_order": 0.65}, {"atoms": "O11–H29", "length_ang": 1.237, "bond_order": 0.39}, {"atoms": "O12–H29", "length_ang": 1.18, "bond_order": 0.45}]}, {"point": "the products' complex", "molecules": "GeSi₃H₁₁PO₄ + 4 H₂O", "free_energy_at_25_C_kJ_per_mol": {"ωB97M-V": -2.7, "PBE0-D3(BJ)": -6.2, "r²SCAN-D4": -3.1, "LC-ωPBE-D3(BJ)": -5.9, "ωB97M-V in C-PCM": -0.7}, "energy_without_thermal_terms_by_ωB97M-V_kJ_per_mol": -69.3, "centre": "Ge2", "centre's_charge": 0.28, "centre's_neighbours": [{"atoms": "Ge2–O5", "group": "OH₂, which leaves", "length_ang": 4.696, "bond_order": 0, "charge": -0.75, "hydrogen_bonds_accepted": 1}, {"atoms": "Ge2–Si1", "group": "SiH₃", "length_ang": 2.401, "bond_order": 0.97, "charge": 0.45}, {"atoms": "Ge2–Si3", "group": "SiH₃", "length_ang": 2.403, "bond_order": 0.96, "charge": 0.46}, {"atoms": "Ge2–Si4", "group": "SiH₃", "length_ang": 2.396, "bond_order": 0.97, "charge": 0.46}, {"atoms": "Ge2–O10", "group": "O(P)", "length_ang": 1.895, "bond_order": 0.61, "charge": -0.92, "hydrogen_bonds_accepted": 1}]}], "barrier": {"at_25_C_kJ_per_mol": {"ωB97M-V": 50.3, "PBE0-D3(BJ)": 49.4, "r²SCAN-D4": 46.8, "LC-ωPBE-D3(BJ)": 45.9, "ωB97M-V in C-PCM": 58.5}, "range_over_the_methods_kJ_per_mol": 12.6, "that_range_as_percent_of_ωB97M-V's_barrier": 25, "by_ωB97M-V_it_runs": "from the separate reactants to saddle 1", "its_parts_by_ωB97M-V_kJ_per_mol": {"energy_in_a_vacuum": -55.8, "the_continuum": 44.7, "zero_point_energy": 1.2, "thermal_enthalpy": -3.2, "minus_T_times_entropy": 63.4}, "the_same_rise_by_the_structures'_B3LYP-D4_kJ_per_mol": 52.2}, "rates": [{"celsius": 25, "barrier_by_ωB97M-V_kJ_per_mol": 50.3, "log10_of_the_rate_per_second_with_1_mol_per_L_of_etchant": {"ωB97M-V": 4.0, "PBE0-D3(BJ)": 4.1, "r²SCAN-D4": 4.6, "LC-ωPBE-D3(BJ)": 4.7, "ωB97M-V in C-PCM": 2.6}, "log10_of_the_dilute_rate_constant_from_the_separate_reactants_by_ωB97M-V_L_per_mol_s": 4.0}, {"celsius": 80, "barrier_by_ωB97M-V_kJ_per_mol": 62.1, "log10_of_the_rate_per_second_with_1_mol_per_L_of_etchant": {"ωB97M-V": 3.7, "PBE0-D3(BJ)": 3.8, "r²SCAN-D4": 4.2, "LC-ωPBE-D3(BJ)": 4.3, "ωB97M-V in C-PCM": 2.5}}, {"celsius": 160, "barrier_by_ωB97M-V_kJ_per_mol": 79.3, "log10_of_the_rate_per_second_with_1_mol_per_L_of_etchant": {"ωB97M-V": 3.4, "PBE0-D3(BJ)": 3.5, "r²SCAN-D4": 3.8, "LC-ωPBE-D3(BJ)": 3.9, "ωB97M-V in C-PCM": 2.4}}], "another_path": {"mechanism": "associative: the centre takes a new group, and the bond breaks afterwards", "points": ["the reactants' complex", {"point": "saddle 2", "what": "Between the two ends of its descents, Ge2–O10 forms, H27 moves from O11 to O5 and H29 moves from O12 to O11.", "unstable_mode_per_cm": "493i", "that_mode_mostly_changes": ["O11–H29", "O12–H29"], "free_energy_at_25_C_kJ_per_mol": {"ωB97M-V": 50.4, "PBE0-D3(BJ)": 50.3, "r²SCAN-D4": 46.6, "LC-ωPBE-D3(BJ)": 46.2, "ωB97M-V in C-PCM": 56.9}, "energy_without_thermal_terms_by_ωB97M-V_kJ_per_mol": -9.9, "centre": "Ge2", "centre's_charge": 0.3, "centre's_neighbours": [{"atoms": "Ge2–O5", "group": "OH, which leaves", "length_ang": 1.918, "bond_order": 0.61, "charge": -0.84, "hydrogen_bonds_accepted": 1}, {"atoms": "Ge2–Si1", "group": "SiH₃", "length_ang": 2.399, "bond_order": 0.97, "charge": 0.43, "angle_from_the_leaving_atom": 100}, {"atoms": "Ge2–Si3", "group": "SiH₃", "length_ang": 2.398, "bond_order": 0.97, "charge": 0.45, "angle_from_the_leaving_atom": 105}, {"atoms": "Ge2–Si4", "group": "SiH₃", "length_ang": 2.387, "bond_order": 0.97, "charge": 0.46, "angle_from_the_leaving_atom": 99}, {"atoms": "Ge2–O10", "group": "O(P)", "length_ang": 2.676, "bond_order": 0.1, "charge": -1.06, "hydrogen_bonds_accepted": 0, "angle_from_the_leaving_atom": 172}], "other_changing_bonds": [{"atoms": "O5–H27", "length_ang": 1.54, "bond_order": 0.19}, {"atoms": "O11–H27", "length_ang": 1.028, "bond_order": 0.65}, {"atoms": "O11–H29", "length_ang": 1.241, "bond_order": 0.39}, {"atoms": "O12–H29", "length_ang": 1.176, "bond_order": 0.45}]}, {"point": "intermediate 1", "what": "an adduct", "molecules": "GeSi₃H₁₃PO₅ + 3 H₂O", "free_energy_at_25_C_kJ_per_mol": {"ωB97M-V": 17.4, "PBE0-D3(BJ)": 26.4, "r²SCAN-D4": 27.7, "LC-ωPBE-D3(BJ)": 19.8, "ωB97M-V in C-PCM": 10.8}, "energy_without_thermal_terms_by_ωB97M-V_kJ_per_mol": -47.4, "centre": "Ge2", "centre's_charge": 0.27, "centre's_neighbours": [{"atoms": "Ge2–O5", "group": "OH₂, which leaves", "length_ang": 2.495, "bond_order": 0.17, "charge": -0.76, "hydrogen_bonds_accepted": 0}, {"atoms": "Ge2–Si1", "group": "SiH₃", "length_ang": 2.392, "bond_order": 0.97, "charge": 0.46, "angle_from_the_leaving_atom": 79}, {"atoms": "Ge2–Si3", "group": "SiH₃", "length_ang": 2.398, "bond_order": 0.97, "charge": 0.45, "angle_from_the_leaving_atom": 86}, {"atoms": "Ge2–Si4", "group": "SiH₃", "length_ang": 2.393, "bond_order": 0.97, "charge": 0.47, "angle_from_the_leaving_atom": 86}, {"atoms": "Ge2–O10", "group": "O(P)", "length_ang": 2.004, "bond_order": 0.46, "charge": -0.97, "hydrogen_bonds_accepted": 0, "angle_from_the_leaving_atom": 175}]}, {"point": "held point 1", "what": "No lower saddle was found for this part, in which Ge2–O5 breaks. In its place this is the structure relaxed with Ge2–O5 held apart, from which DFT falls to the bonded side when it's let go.", "force_left_on_that_bond_eV_per_ang": 0.13, "free_energy_at_25_C_kJ_per_mol": {"ωB97M-V": 22.2, "PBE0-D3(BJ)": 28.9, "r²SCAN-D4": 31.9, "LC-ωPBE-D3(BJ)": 22.2, "ωB97M-V in C-PCM": 19.2}, "energy_without_thermal_terms_by_ωB97M-V_kJ_per_mol": -35.6, "centre": "Ge2", "centre's_charge": 0.27, "centre's_neighbours": [{"atoms": "Ge2–O5", "group": "OH₂, which leaves", "length_ang": 3.456, "bond_order": 0, "charge": -0.82, "hydrogen_bonds_accepted": 0}, {"atoms": "Ge2–Si1", "group": "SiH₃", "length_ang": 2.402, "bond_order": 0.96, "charge": 0.46, "angle_from_the_leaving_atom": 68}, {"atoms": "Ge2–Si3", "group": "SiH₃", "length_ang": 2.404, "bond_order": 0.97, "charge": 0.44, "angle_from_the_leaving_atom": 85}, {"atoms": "Ge2–Si4", "group": "SiH₃", "length_ang": 2.398, "bond_order": 0.97, "charge": 0.46, "angle_from_the_leaving_atom": 82}, {"atoms": "Ge2–O10", "group": "O(P)", "length_ang": 1.913, "bond_order": 0.58, "charge": -0.93, "hydrogen_bonds_accepted": 0, "angle_from_the_leaving_atom": 169}]}, "the products' complex"], "barrier_at_25_C_kJ_per_mol": {"ωB97M-V": 50.4, "PBE0-D3(BJ)": 50.3, "r²SCAN-D4": 46.6, "LC-ωPBE-D3(BJ)": 46.2, "ωB97M-V in C-PCM": 56.9}}, "net_reaction": {"about": "That bond's reaction with the neutral reagent, between separate molecules in the continuum with no explicit water, each at 1 mol/L but for water, which is pure. Against eight measured equilibria, ωB97M-V's net reactions are 28 kJ/mol (109%) too favourable for the four in which HF replaces a borate's OH, and 6 (47%) off on average for the rest.", "smiles": "O=P(O)(O)O + [OH][Ge]([SiH3])([SiH3])[SiH3] >> O + O=P(O)(O)[O][Ge]([SiH3])([SiH3])[SiH3]", "free_energy_at_25_C_kJ_per_mol": {"ωB97M-V": -17.6, "PBE0-D3(BJ)": -15.4, "r²SCAN-D4": -12.1, "LC-ωPBE-D3(BJ)": -20.0, "CCSD(T)": -17.7, "ωB97M-V in C-PCM": -16.2}, "energy_without_thermal_terms_by_ωB97M-V_kJ_per_mol": -37.9}, "other_saddles_or_held_points": {"about": "These are the structures' own B3LYP-D4 energies, with no thermal terms, above the reactants' complex. None is on the paths above.", "list": [{"between": ["the reactants' complex", "an adduct"], "is_a_saddle": true, "energy_kJ_per_mol": 34.2, "changing_bonds_ang": ["Ge–O 3.07", "O–H 1.18", "O–H 1.23"]}, {"between": ["the products' complex", "an adduct"], "is_a_saddle": true, "energy_kJ_per_mol": 46.0, "changing_bonds_ang": ["Ge–O 2.03", "Ge–O 3.06", "Ge–O 2.93"]}, {"between": ["intermediate 1", "an adduct"], "is_a_saddle": true, "energy_kJ_per_mol": 50.3, "changing_bonds_ang": ["Ge–O 3.13", "Ge–O 3.25"]}]}, "starts_in_the_search": 9294, "series": ["Ge–OH, with H or SiH₃ on the centre, in which what changes is the number of SiH₃ groups on the centre", "Ge(SiH₃)₃–OH with each etchant"], "structures_ang": {"the separate cluster": ["O 1.787 0.954 -0.810", "Ge 0.280 0.121 -0.129", "Si 0.754 -2.191 -0.544", "Si 0.159 0.656 2.212", "Si -1.613 0.937 -1.366", "H 1.730 1.917 -0.717", "H 2.006 -2.586 0.151", "H -0.370 -3.017 -0.034", "H 0.911 -2.425 -2.002", "H 1.381 0.179 2.909", "H 0.044 2.127 2.390", "H -1.032 0.000 2.812", "H -1.741 2.407 -1.185", "H -2.851 0.278 -0.875", "H -1.443 0.642 -2.812"], "the reactants' complex": ["Si 1.217 2.863 -1.862", "Ge 1.589 1.117 -0.256", "Si 1.637 1.837 2.032", "Si 3.337 -0.427 -0.829", "O 0.036 0.080 -0.272", "O -3.644 -0.961 0.667", "P -2.983 0.037 1.690", "O -2.060 1.020 0.879", "O -2.056 -0.808 2.651", "O -4.011 0.775 2.453", "O -0.145 -2.036 1.353", "O -2.094 -2.610 -0.587", "O -0.790 -1.111 -2.575", "H 1.010 2.267 -3.206", "H 2.397 3.764 -1.897", "H 0.011 3.640 -1.478", "H 1.530 0.649 2.916", "H 2.919 2.537 2.294", "H 0.506 2.758 2.303", "H 3.060 -1.015 -2.165", "H 3.384 -1.513 0.182", "H 4.644 0.278 -0.860", "H -0.198 -0.289 -1.160", "H -3.026 -1.596 0.154", "H -1.246 0.630 0.401", "H -1.299 -1.317 2.212", "H 0.101 -1.276 0.761", "H 0.665 -2.321 1.801", "H -1.684 -2.143 -1.349", "H -1.363 -2.698 0.060", "H -1.317 -0.576 -3.189", "H -0.124 -1.553 -3.126"], "saddle 1": ["Si -1.854 -0.348 1.129", "Ge 0.158 0.949 1.028", "Si -0.328 3.272 1.382", "Si 1.967 0.625 -0.503", "O 0.896 0.348 2.691", "O -1.430 -0.577 -2.160", "P -1.301 0.892 -2.413", "O -2.748 1.523 -2.756", "O -0.468 1.020 -3.791", "O -0.719 1.787 -1.365", "O 1.835 -2.025 2.438", "O 0.593 -3.399 0.889", "O 0.168 -2.611 -1.523", "H -2.947 0.332 0.397", "H -1.716 -1.743 0.655", "H -2.222 -0.392 2.572", "H 0.455 4.124 0.452", "H 0.017 3.665 2.776", "H -1.775 3.537 1.172", "H 3.103 -0.024 0.211", "H 1.622 -0.209 -1.675", "H 2.430 1.954 -0.979", "H 1.613 0.925 2.997", "H -0.391 -1.810 -1.728", "H -3.264 1.001 -3.393", "H -0.250 1.937 -4.030", "H 1.470 -1.071 2.553", "H 2.747 -1.934 2.117", "H 1.187 -2.685 1.617", "H 0.424 -3.012 -0.044", "H 1.004 -2.464 -1.990", "H -0.278 -3.588 1.276"], "the products' complex": ["Si 1.544 -1.231 2.521", "Ge -0.065 0.234 1.506", "Si -2.332 -0.230 2.153", "Si 0.512 2.558 1.424", "O 1.997 -3.088 -1.094", "O -0.330 -0.580 -2.733", "P -0.817 -0.967 -1.288", "O -0.513 -2.496 -1.155", "O -2.254 -0.685 -1.020", "O 0.145 -0.183 -0.330", "O -2.720 2.018 -1.330", "O -0.725 1.941 -3.187", "O 2.835 -0.485 -1.136", "H 1.232 -2.629 2.134", "H 2.910 -0.879 2.059", "H 1.462 -1.087 3.996", "H -2.683 -1.645 1.888", "H -3.289 0.691 1.500", "H -2.362 0.006 3.621", "H 0.569 3.111 2.800", "H -0.520 3.277 0.636", "H 1.835 2.704 0.767", "H 2.232 -3.496 -0.246", "H -0.437 0.411 -2.952", "H 0.477 -2.757 -1.127", "H 2.425 -2.194 -1.082", "H -2.453 2.464 -0.513", "H -2.634 1.054 -1.133", "H -1.435 2.107 -2.512", "H 0.028 2.485 -2.909", "H 1.944 -0.193 -0.853", "H 3.423 -0.236 -0.406"], "saddle 2": ["Si 1.999 0.625 -0.461", "Ge 0.162 1.007 1.033", "Si -0.242 3.353 1.317", "Si -1.845 -0.283 1.109", "O 0.946 0.441 2.689", "O -0.419 -0.346 -2.584", "P -1.249 0.890 -2.438", "O -2.805 0.566 -2.729", "O -0.800 1.840 -3.664", "O -1.240 1.654 -1.153", "O 1.750 -1.984 2.445", "O 0.182 -3.157 1.032", "O 0.123 -2.709 -1.495", "H 1.909 1.464 -1.679", "H 3.211 1.045 0.299", "H 2.176 -0.799 -0.832", "H 0.351 4.122 0.193", "H 0.377 3.832 2.584", "H -1.699 3.635 1.376", "H -1.861 -1.111 2.344", "H -3.000 0.648 1.172", "H -2.005 -1.174 -0.061", "H 1.682 1.013 2.960", "H -0.107 -1.800 -1.834", "H -2.950 0.022 -3.521", "H -1.218 2.718 -3.647", "H 1.460 -1.006 2.573", "H 2.635 -1.963 2.046", "H 0.969 -2.573 1.682", "H 0.336 -4.112 1.119", "H 0.973 -2.925 -1.908", "H 0.200 -2.935 0.031"], "intermediate 1": ["Si 0.208 -1.479 1.584", "Ge 0.877 0.596 0.602", "Si 0.503 1.136 -1.705", "Si 2.600 1.817 1.727", "O 2.689 -0.916 -0.207", "O -2.759 1.517 2.406", "P -2.009 1.932 1.060", "O -2.308 3.484 0.847", "O -2.504 1.218 -0.144", "O -0.535 1.760 1.420", "O 1.757 -2.343 -2.278", "O -0.931 -2.733 -2.309", "O -2.688 -1.434 -0.673", "H 1.155 -1.803 2.682", "H -1.157 -1.349 2.151", "H 0.232 -2.573 0.586", "H 1.811 1.142 -2.406", "H -0.087 2.496 -1.777", "H -0.398 0.165 -2.365", "H 3.946 1.379 1.283", "H 2.472 1.601 3.191", "H 2.434 3.265 1.438", "H 3.470 -0.438 -0.527", "H -3.729 1.584 2.366", "H -2.000 4.067 1.562", "H -2.874 -1.881 0.166", "H 1.945 -1.896 -3.117", "H 2.373 -1.454 -0.985", "H -1.147 -3.670 -2.192", "H 0.771 -2.459 -2.263", "H -2.589 -0.478 -0.441", "H -1.529 -2.251 -1.683"], "held point 1": ["Si 0.365 -1.580 1.530", "Ge 0.676 0.662 0.728", "Si 0.449 1.128 -1.620", "Si 2.480 1.868 1.750", "O 3.250 -1.420 -0.264", "O -3.083 1.697 2.284", "P -2.157 1.974 1.023", "O -2.194 3.541 0.763", "O -2.584 1.298 -0.224", "O -0.768 1.595 1.566", "O 1.707 -2.265 -2.381", "O -0.989 -2.688 -2.267", "O -2.668 -1.417 -0.524", "H 1.423 -1.894 2.521", "H -0.958 -1.629 2.204", "H 0.400 -2.565 0.428", "H 1.801 1.010 -2.220", "H -0.021 2.528 -1.760", "H -0.483 0.203 -2.300", "H 3.770 1.407 1.181", "H 2.467 1.632 3.216", "H 2.306 3.318 1.481", "H 3.605 -0.555 -0.516", "H -4.022 1.923 2.160", "H -1.919 4.099 1.512", "H -2.751 -1.785 0.368", "H 1.835 -1.724 -3.174", "H 2.677 -1.685 -1.022", "H -1.175 -3.631 -2.142", "H 0.727 -2.381 -2.304", "H -2.610 -0.440 -0.395", "H -1.556 -2.224 -1.601"]}, "run_times": ["search by a learned potential (OrbMol-v2) plus a model of solvation (32 atoms): 830 s on 32 vCPUs (AMD EPYC).", "convergence of saddles, with the descents to their ends, by B3LYP-D4 in C-PCM water, in PySCF, 6 runs (32 atoms): 660 to 2,681 s each on 16 vCPUs (AMD EPYC, Intel Xeon).", "relaxation of the lowest candidates by B3LYP-D4 in C-PCM water, in PySCF, 4 runs (32 atoms): 76 to 930 s each on 16 vCPUs (AMD EPYC, Intel Xeon).", "vibrations by B3LYP-D4 in C-PCM water, in PySCF, 6 runs (32 atoms): 1,172 to 1,546 s each on 32 vCPUs (AMD EPYC, Intel Xeon).", "def2-TZVPD single points in PySCF, in four functionals in SMD water, and in ωB97M-V also in C-PCM and a vacuum, 8 runs (32 atoms): 822 to 1,199 s each on 8 vCPUs (AMD EPYC, Intel Xeon).", "search by a learned potential (OrbMol-v2) plus a model of solvation, 3 runs (15 to 20 atoms): 30 to 428 s each on 16 vCPUs (AMD EPYC, Intel Xeon).", "relaxation of the lowest candidates by B3LYP-D4 in C-PCM water, in PySCF, 4 runs (3 to 17 atoms): 17 to 276 s each on 4 vCPUs (AMD EPYC).", "vibrations by B3LYP-D4 in C-PCM water, in PySCF, 3 runs (15 to 20 atoms): 193 to 430 s each on 16 vCPUs (AMD EPYC).", "search by a learned potential (OrbMol-v2) plus a model of solvation, 2 runs (3 to 8 atoms): 10 to 161 s each on 4 vCPUs (AMD EPYC).", "vibrations by B3LYP-D4 in C-PCM water, in PySCF, 2 runs (3 to 8 atoms): 7 to 79 s each on 4 vCPUs (AMD EPYC).", "relaxation of the lowest candidates by B3LYP-D4 in C-PCM water, in PySCF (20 atoms): 646 s on 8 vCPUs (AMD EPYC).", "def2-TZVPD single points in PySCF, in four functionals in SMD water, and in ωB97M-V also in C-PCM and a vacuum, 5 runs (3 to 20 atoms): 18 to 575 s each on 4 vCPUs (AMD EPYC)."]}